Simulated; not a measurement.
{"formula": "TlCdSeCl", "space_group": "P3m1", "property": "refractive index and optical absorption", "method": {"name": "r²SCAN+rVV10 by independent particles, moved to HSE06's gap, without excitons, local fields, phonons or spin–orbit coupling", "program": "dft", "known_error": "In our tests on 54 crystals with direct gaps over 1.2 eV, it missed the refractive index measured below the gap by 3% on average, while Abbe numbers were about a quarter too high, and absorption near the edge was often only half the measured."}, "notes": ["If p, d or f levels of Tl form a band edge, spin–orbit coupling mixes them, which can shrink the spread between polarisations.", "The onsets share the error of HSE06's gap. In our tests on 150 semiconductors to which it gave 1 to 4 eV, HSE06 missed the measured gap by 0.3 eV on average, and was up to about 1 eV too narrow in ionic ones.", "In our tests on five halides of Tl or Pb, HSE06's gap with the coupling was 0.4 to 1.0 eV narrower than the measured one.", "The remaining notes are on the crystal's structure and ground state.", "Without spin–orbit coupling, the gap in r²SCAN+rVV10 of a halide of Tl or Pb is typically about 10% too narrow.", "With spin–orbit coupling a gap in r²SCAN+rVV10 is usually too narrow, so it needn't be nearer the real one than the gap without."], "caution": "Some of these results are doubtful; see the notes after them.", "values": {"refractive_index_at_long_wavelengths": 2.34, "electronic_permittivity": 5.46, "refractive_index_at_589_nm": 2.54, "refractive_index_at_589_nm_by_polarisation": {"across c": 2.58, "along c": 2.46}, "birefringence_at_long_wavelengths": 0.073, "birefringence_at_589_nm": 0.117, "abbe_number": null, "onset_of_direct_absorption_at_1_per_μm_eV": 2.45, "onset_above_band_gap_eV": 0.13, "onset_of_direct_absorption_at_10_per_μm_eV": 3.11, "direct_absorption_at_589_nm_per_μm": 0, "efficiency_of_an_ideal_solar_cell_0.5_μm_thick_by_direct_absorption_percent": 12.2}, "structure": {"cell": {"a": 4.294, "c": 7.598}, "sites": [["Tl", "1a", 0, 0, 0], ["Cd", "1b", "1/3", "2/3", 0.4261], ["Se", "1c", "2/3", "1/3", 0.3041], ["Cl", "1b", "1/3", "2/3", 0.7601]], "relaxed_in": "r²SCAN+rVV10", "starting_structure": "a calculated one from the Alexandria database"}, "ground_state": {"method": "r²SCAN+rVV10", "program": "dft", "energy_above_hull_meV_per_atom": 74, "magnetic_order": "none"}, "notes_on_the_results": {"notes": ["Every transition is moved up by 0.42 eV, which makes the least direct gap 2.41 eV, as in HSE06. The band gap in HSE06 is 2.32 eV, and without phonons nothing is absorbed between the two.", "The transition across r²SCAN+rVV10's least direct gap, at A, is allowed: its Kane energy 2|p|²/m is 1.50 eV, as a mean over polarisations (0.00 across c and 4.5 along c).", "Some polarisation reaches 1 per μm at 2.41 eV, and at 2.59 eV all of them do, a spread of 0.18 eV. By axis, it is first reached at 2.59 eV across c and 2.41 eV along c.", "Up to 9 eV, the mean ε₂, smoothed by 0.1 eV, has peaks of 6.5 at 4.1 eV, 8.3 at 5.2 eV, 7.6 at 6.3 eV and 4.9 at 8.4 eV.", "The mean index rises by 0.2310 from 656 to 486 nm, for an Abbe number of 6.7, which doesn't count, since the crystal absorbs at or near those wavelengths.", "Sunlight (AM1.5G) offers 8.6 mA/cm² above the band gap of 2.32 eV, of which a film 500 nm thick on a mirror, with no reflection at its front, absorbs 6.6 by direct transitions. With only the radiative loss of a perfect absorber with that gap, a film's efficiency would be 12.2%.", "Spin–orbit coupling, which is left out, narrows the least direct gap by 0.11 eV, and may move the onsets by as much."]}, "run_times": {"this_property": ["HSE06 single point with band energies (4 atoms, 81 k-points, bands at 2 k-points): 17 s on 16 vCPUs (Intel Xeon).", "r²SCAN+rVV10 single point with independent-particle optics (4 atoms, 196 k-points, 50 bands, k·p interpolation between the k-points): 30 s on 4 vCPUs (Intel Xeon).", "r²SCAN+rVV10 single point with independent-particle optics (4 atoms, 196 k-points, 1 k-point for the optics, 9 empty bands): 19 s on 4 vCPUs (Intel Xeon).", "Together these used 7.8 vCPU-minutes."]}}